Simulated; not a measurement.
{"formula": "TaMo", "space_group": "P4/nmm", "property": "Bader charges", "method": {"name": "r²SCAN, with Bader's analysis of the density", "program": "our DFT code", "known_error": "In our tests on over 100 crystals, our DFT code's and VASP's mean charges of an element differed by 0.01 e in the median, and by about 0.3 e at most, in perchlorates, where our DFT code's match a calculation with all the electrons."}, "notes": ["Sites are numbered by element in the order of the structure's list, and are given only where an element's atoms differ by 0.05 e or more.", "A Bader charge is not an oxidation state: in a salt it's usually smaller, and in an alloy it also counts how the atoms share the space.", "Our own script averages the atoms' charges, and gives any maximum of the density on a bond between two like atoms of a non-metal or metalloid to those atoms.", "Electrons between the atoms, as in an electride, count as an atom's unless the density has a maximum there.", "The values leave out spin–orbit coupling."], "structure": {"origin_choice": 2, "cell": {"a": 3.208, "c": 12.957}, "sites": [["Ta", "2c", 0.25, 0.25, 0.0687], ["Ta", "2c", 0.25, 0.25, 0.3134], ["Mo", "2c", 0.25, 0.25, 0.5573], ["Mo", "2c", 0.25, 0.25, 0.8096]], "relaxed_in": "r²SCAN", "starting_structure": "a calculated one from the Alexandria database"}, "values": {"mean_charges_e": {"Ta": 0.44, "Mo": -0.44}, "charges_of_unlike_sites_e": {"Ta1": 0.31, "Ta2": 0.57, "Mo1": -0.28, "Mo2": -0.6}, "mean_basin_volumes_Å3": {"Ta": 16.0, "Mo": 17.3}}, "ground_state": {"method": "r²SCAN", "program": "our DFT code", "energy_above_hull_meV_per_atom": 15, "magnetic_order": "none"}, "notes_on_the_results": {"notes": ["The remaining notes are on the crystal's structure and ground state.", "The crystal lies 15 meV per atom above another structure of this formula, one from OQMD in space group Pm-3m."]}, "run_times": {"this_property": ["Our DFT code, r²SCAN single point with Bader charges (8 atoms, 676 k-points): 42 s on 4 vCPUs (Intel Xeon)."]}}